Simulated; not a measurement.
{"formula": "Zr2ZnN", "space_group": "Cmcm", "property": "plasma frequency and Fermi velocity", "method": {"name": "r²SCAN", "program": "The DFT code and BoltzTraP2 26.3.1", "known_error": "In our tests on 28 metals, its plasma frequencies missed the measured ones by 13% in the median and were mostly too high, most of all in the magnets Fe and FeSn, at 1.7 and 2.6 times the measured."}, "notes": ["BoltzTraP2 interpolated the bands from 1943 irreducible k-points. The sums over the Fermi surface are at 300 K, without spin–orbit coupling. The plasma frequency is Drude's, unscreened. All electrons are taken to have one mean free path λ, which isn't calculated. Correlations that make electrons heavier are left out."], "values": {"plasma_frequency_eV": 3.14, "rms_fermi_velocity_1e5_m_per_s": 3.47, "resistivity_times_mean_free_path_1e-16_ohm_m2": 18.5, "lowest_plasma_frequency_eV": 2.32, "highest_plasma_frequency_eV": 4.15, "resistivity_times_mean_free_path_along_best_axis_1e-16_ohm_m2": 10.4, "resistivity_times_mean_free_path_along_worst_axis_1e-16_ohm_m2": 36.9}, "structure": {"cell": {"a": 3.282, "b": 17.129, "c": 4.44}, "sites": [["Zr", "4c", 0, 0.106, 0.25], ["Zr", "4c", 0, 0.2902, 0.25], ["Zn", "4c", 0, 0.461, 0.25], ["N", "4c", 0, 0.6975, 0.25]], "relaxed_in": "r²SCAN", "starting_structure": "a calculated one, made by putting other elements into a structure from the Materials Project or the Crystallography Open Database and relaxing it with the learned potential PET-OMat"}, "ground_state": {"method": "r²SCAN", "program": "dft", "energy_above_hull_meV_per_atom": 27, "magnetic_order": "none"}, "notes_on_the_results": {"notes": ["The plasma frequency is 4.15 eV along a, 2.65 along c and 2.32 along b, with a root mean square of 3.14.", "The resistivity times λ is 10.4 × 10⁻¹⁶ Ω m² along a, 26.0 along c and 36.9 along b, with a harmonic mean of 18.5."]}, "run_times": {"this_property": ["r²SCAN single point with band energies (8 atoms, 384 k-points, bands at 108 k-points): 16 s on 4 vCPUs (AMD EPYC).", "r²SCAN single point with band energies, 6 runs (8 atoms, 384 k-points): from 7 s (bands at 292 k-points) to 24 s (bands at 1,943 k-points) on 16 vCPUs (AMD EPYC), summing to 75 s.", "BoltzTraP2, band interpolation and Boltzmann transport, 4 runs (8 atoms, 4 bands): from 4 s (108 irreducible k-points) to 21 s (1,943 irreducible k-points) on 4 vCPUs (AMD EPYC), summing to 37 s.", "Together these used 24 vCPU-minutes."]}}